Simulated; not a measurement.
{"formula": "Ba3W2O9", "space_group": "R-3c", "property": "point defect", "of": {"defect": "interstitial O"}, "method": {"name": "HSE06 supercell at one k-point, with the atoms held where r²SCAN left them after a search in PBEsol, and corrected for its size", "program": "VASP 6.6.1, with our DFT code for the band gap and the permittivities, and pydefect 0.10.1 for the correction", "known_error": "This sort of defect wasn't checked systematically, but donors' levels deeper than 0.1 eV were 0.3 eV from measured ones on average, and anion vacancies' 0.5 eV."}, "notes": ["Charges from +2 to −2 were calculated, in a supercell of 56 atoms whose images lie 10.2 Å apart. There, at one mean-value k-point, away from Γ, VASP relaxed 16 defect structures with PBEsol, and then, with r²SCAN, the best at each charge that the defect held. A relaxation stops, often at its first step in the second functional, once it is predicted to gain under 4 meV more in the first or 8 meV in the second, and that gain is counted. One that runs out of steps may have up to 50 meV left. The size correction (after Kumagai and Oba) uses a static permittivity of 17.2 to 18.2 by axis.", "Each charge's spin was chosen in PBEsol, at a k-point that splits degenerate levels, so a higher one may be the true one. Only its likeliest places were calculated, so a lower one may have been missed. Only the nearest neighbours are listed, so longer bonds may be left out.", "The remaining notes are on the crystal's structure and ground state.", "In a wide-gap oxide of Ti, V, Nb, Ta, Mo or W, the gap in r²SCAN is typically 0 to 15% below the measured edge of absorption, by our tests."], "caution": "Some of these results are doubtful; see the notes after them.", "values": {"host_band_gap_eV": 5.01, "stable_charges": [2, 1, 0, -2], "transition_levels": [{"charges": "+2/+1", "above_valence_band_eV": 0.56, "below_conduction_band_eV": 4.45}, {"charges": "+1/0", "above_valence_band_eV": 1.29, "below_conduction_band_eV": 3.72}, {"charges": "0/-2", "above_valence_band_eV": 3.14, "below_conduction_band_eV": 1.87}]}, "structure": {"cell": {"a": 10.158, "c": 13.996}, "sites": [["Ba", "18e", 0.3291, 0, 0.25], ["W", "12c", 0, 0, 0.145], ["O", "18e", 0.8549, 0, 0.25], ["O", "36f", -0.0014, 0.1604, 0.0897]], "relaxed_in": "r²SCAN", "starting_structure": "a measured one from the Crystallography Open Database"}, "ground_state": {"method": "r²SCAN", "program": "our DFT code", "energy_above_hull_meV_per_atom": 0, "magnetic_order": "none"}, "notes_on_the_results": {"notes": ["VASP then ran HSE06 on five of the defect's structures and on the perfect cell, with the atoms held. Those are the states that were stable in r²SCAN or might become so, and the hybrid hasn't tested any other charge. The valence-band top is the perfect cell's highest level, moved by r²SCAN's step from its k-point to the true top, and the gap of 5.0 eV is HSE06's by our DFT code. These values leave out spin–orbit coupling, which narrows the ground state's gap by 0.05 eV.", "As the Fermi level rises through the gap, the defect's charge goes from +2 to +1, then 0, then −2. (+2/+1) lies 0.56 eV above the valence-band top and 4.45 eV below the conduction-band bottom. (+1/0) lies 1.29 eV above the valence-band top and 3.72 eV below the conduction-band bottom. (0/−2) lies 3.14 eV above the valence-band top and 1.87 eV below the conduction-band bottom. It takes more than one electron at once (negative U), and there the charge −1 lies 0.14 eV higher.", "Counting from the valence-band top, the study from r²SCAN's energies, in the same gap, has (+2/+1) at 0.52 eV; (+1/0) at 1.31 eV; (0/−1) at 3.06 eV; (−1/−2) at 3.07 eV.", "At a charge of −2, it has 1 W at 1.85 Å and 1 Ba at 2.44 Å. At a charge of 0, it has 1 O at 1.43 Å, and one O atom has moved 0.8 Å away from it. At a charge of +1, with one unpaired electron and 81% of the atoms' spin on two O, it has 1 O at 1.32 Å, and one O atom has moved 0.8 Å away from it. At a charge of +2, it has 2 O at 1.48 Å.", "At a charge of +2, HSE06 leaves a force of 1.6 eV/Å, net of any in the perfect cell, on an atom, so that state might gain up to some tenths of an eV by relaxing.", "In the study in r²SCAN, the last hole at a charge of +2 is bound hardly more deeply, if at all, than one that traps itself in the perfect crystal, which gains 0.82 eV with its self-interaction avoided. So it may belong or pass to the host, and that charge may not be stable. In such a compound of W, HSE06's gap may be too wide as well as too narrow, and the levels' depths err with it."]}, "run_times": {"this_property": ["Our DFT code, HSE06 single point with band energies (28 atoms, 3×3×3 k-mesh, bands at 2 k-points): 1.7 min on 16 vCPUs (AMD EPYC).", "Our DFT code, r²SCAN single point with band energies (28 atoms, 54 k-points, bands at 4 k-points): 16 s on 4 vCPUs (AMD EPYC).", "Our DFT code, r²SCAN DFPT Γ-point phonons, permittivity and Born charges with their ground state (28 atoms, 3×3×3 k-mesh, further k-points of its own for the field's response): 56 s on 16 vCPUs (AMD EPYC).", "pydefect, finite-size charge corrections, 19 runs: 2 to 3 s each on 4 vCPUs (AMD EPYC), summing to 41 s.", "Its runs, timed or not, include those on the perfect crystal, and the semilocal search for the defect's structures."]}}